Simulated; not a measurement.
{"material": "amorphous Zr₀.₈Er₀.₂O₁.₉ on monolayer MoS₂", "family": "amorphous insulators on monolayer channels", "design": {"channel": "MoS2", "host": "Zr", "guest": "Er", "share": 0.2, "nitrogen": 0}, "what": "one periodic stack of amorphous Zr₀.₈Er₀.₂O₁.₉ and monolayer MoS₂, with two interfaces", "formula": "Er8Mo12Zr32H8O80S24", "method": "A stack is periodic, with one perfect trigonal prismatic sheet of 12 formula units between the two faces of a film of the insulator. The film was melted and quenched alone by the learned potential PET-MAD, with every mass set to 25 u, and four hydrogens on each face, which extra anions balance (two H₂O in an oxide). Restraints kept it within 21 Å, the anions apart, and each hydrogen on an anion near its face. That potential, with D3's dispersion, laid the sheet on the film and set the stack's height. Then r²SCAN+rVV10 relaxed its atoms for up to about eight steps at Γ, and r²SCAN at one other k-point lined up the sheet and the film's middle by the potentials at their atoms. The insulator's edges are medians over 6 cells of the glass alone, which PET-MAD quenched and r²SCAN relaxed. They are from PBE0 with 1/ε∞ of exact exchange, in one snapshot of PET-MAD's zero-point and 300 K vibrations. The sheet is cut from the 2H crystal, as r²SCAN+rVV10 relaxes that. Its edges are the free sheet's in HSE06, each moved as spin–orbit coupling moves r²SCAN's. The code is our DFT code, but for the crystal, the spin–orbit shifts and the glass's ε∞, which are VASP's.", "check_against_measurements": {"summary": "This method failed its check, against 20 barriers for holes by photoemission on MoS₂ and WS₂ of one or more layers. A change of insulator was 1.31 eV off (root mean square), where 0.5 was allowed and predicting no change gives 1.28. The values were 1.0 eV off, and the worst, one each of TiO₂ and ZnO, 2.5 eV. Three changes of channel on silica were 0.95 eV off, against 0.57. Six conduction edges by internal photoemission were from 0.4 eV too low to 1.4 eV too high. These figures are from before hydrogen was tethered to the anions in the melt. The channel's gap, which the barrier for electrons subtracts, is unchecked, as are the density, the permittivity and the bonds.", "properties": {}}, "known_limit": "Where our DFT code holds a lanthanide's 4f shell in the core, it uses pslibrary's PAW files with an added f projector. That projector was set by agreement with VASP, so a repeat in VASP isn't wholly independent.", "caveats": ["The barriers rest on the dipoles of the film's faces, which the potential and the assumed amount of hydrogen set, and the standard errors leave that out. The potential feels no long-range field, and nothing keeps a film unpolarised. So a stack's barriers are for the film's middle, between faces whose own can differ by 2 eV. An insulator that is grown on a sheet may meet it quite differently, and its screening of the sheet's gap isn't included.", "A stack has a gap if r²SCAN gives it over 0.3 eV at its one k-point. The others are averaged in, and the mean is unsound if they are the majority.", "The learned potential treated Er as Y. DFT has Er with its 4f shell in the core, so the edges leave out any 4f levels.", "By our own rule, a cell is partly crystallised if its cations' strongest Bragg peak is over half a perfect crystal's. Glassy ones have 0.15 to 0.4 of it, and some lie between.", "The hybrid's gaps of these glasses can miss those of real films by about 2 eV either way. Silica's is 9.9 eV against a measured 8.9 (Afanas'ev and Stesmans, 2000).", "The quick quench leaves defects in some films, such as molecules of water, or silicon with under four anions."], "against_photoemission": "This very pair wasn't compared. In the check's ZrO₂ on monolayer MoS₂, the barrier for holes is 1.51 eV below one group's measured value. In the check's ZrO₂ on multilayer MoS₂, the barrier for holes is 0.23 eV above one group's measured value. Those two groups' measurements conflict by about 1.7 eV, once the calculated change with thickness is allowed for. This design may miss by another amount.", "this_stack": {"electron_barrier_ev": 2.615, "hole_barrier_ev": 0.892, "r2scan_gap_at_one_k_point_ev": 2.062}, "mean_of_all_stacks": {"electron_barrier_ev": 2.247, "hole_barrier_ev": 1.257, "percent_with_a_gap": 100.0}, "partly_crystallised": false, "strongest_bragg_peak_of_the_cations": 0.294, "closest_pair_across_without_hydrogen": {"atoms": "S–O", "angstrom": 2.83}, "hydrogens_on_no_anion": 0, "oxygens_with_two_or_more_hydrogens": 0, "quench_ps": 13.8, "structure_from_learned_potential": {"lattice_angstrom": [[11.0, 0.0, 0.0], [-5.5, 9.526, 0.0], [0.0, 0.0, 24.484]], "sites_fractional": [["Mo", 0.1764, 0.6799, 0.0646], ["S", 0.8433, 0.3463, 0.0019], ["S", 0.8419, 0.3457, 0.1278], ["Mo", 0.344, 0.0126, 0.0631], ["S", 0.0098, 0.6784, 0.0011], ["S", 0.0081, 0.6796, 0.1277], ["Mo", 0.1759, 0.1783, 0.0639], ["S", 0.8448, 0.8472, 0.9998], ["S", 0.8415, 0.8448, 0.1272], ["Mo", 0.342, 0.5117, 0.0639], ["S", 0.0082, 0.1784, 0.0014], ["S", 0.0093, 0.1776, 0.1279], ["Mo", 0.5086, 0.8456, 0.0627], ["S", 0.1749, 0.5131, 0.0017], ["S", 0.1767, 0.5127, 0.1282], ["Mo", 0.5092, 0.3447, 0.064], ["S", 0.1765, 0.0129, 0.0004], ["S", 0.1788, 0.0127, 0.1267], ["Mo", 0.6764, 0.6807, 0.0623], ["S", 0.3428, 0.3448, 0.0011], ["S", 0.342, 0.345, 0.1278], ["Mo", 0.8423, 0.0111, 0.0642], ["S", 0.5068, 0.6769, 0.999], ["S", 0.5102, 0.6804, 0.1262], ["Mo", 0.6749, 0.1788, 0.0642], ["S", 0.3409, 0.8448, 0.9998], ["S", 0.3455, 0.8483, 0.1268], ["Mo", 0.8424, 0.513, 0.0641], ["S", 0.51, 0.1796, 0.0001], ["S", 0.5088, 0.1785, 0.1275], ["Mo", 0.0094, 0.8459, 0.064], ["S", 0.6761, 0.5118, 0.9998], ["S", 0.6752, 0.516, 0.1256], ["Mo", 0.0097, 0.3455, 0.0649], ["S", 0.6769, 0.014, 0.0006], ["S", 0.6747, 0.0114, 0.1271], ["Zr", 0.4569, 0.3514, 0.7592], ["Zr", 0.633, 0.2773, 0.6582], ["Zr", 0.9658, 0.4464, 0.6959], ["O", 0.6937, 0.9361, 0.6326], ["Zr", 0.8139, 0.2994, 0.5441], ["Er", 0.5466, 0.3444, 0.4369], ["O", 0.0461, 0.9664, 0.2384], ["O", 0.2657, 0.8272, 0.3362], ["O", 0.5045, 0.8623, 0.5577], ["O", 0.3905, 0.4376, 0.5782], ["O", 0.1758, 0.4598, 0.3147], ["O", 0.0522, 0.8954, 0.3565], ["O", 0.3293, 0.8928, 0.823], ["O", 0.8522, 0.2967, 0.8751], ["O", 0.0764, 0.1672, 0.4887], ["O", 0.8695, 0.0322, 0.7362], ["Zr", 0.4333, 0.2766, 0.5723], ["O", 0.6254, 0.4451, 0.6031], ["O", 0.0045, 0.3039, 0.5596], ["Zr", 0.1181, 0.6106, 0.319], ["O", 0.8478, 0.8819, 0.4886], ["O", 0.3066, 0.0698, 0.2873], ["O", 0.6635, 0.0637, 0.801], ["Zr", 0.8463, 0.7026, 0.356], ["Zr", 0.9864, 0.2809, 0.327], ["O", 0.2757, 0.8412, 0.6226], ["O", 0.1311, 0.4025, 0.6955], ["O", 0.7282, 0.4756, 0.3723], ["Zr", 0.4575, 0.9957, 0.7623], ["O", 0.0716, 0.146, 0.6716], ["O", 0.1144, 0.5854, 0.8635], ["O", 0.4366, 0.6738, 0.8078], ["O", 0.433, 0.8172, 0.7242], ["O", 0.9876, 0.2062, 0.2572], ["Er", 0.1706, 0.1803, 0.2574], ["O", 0.1816, 0.3531, 0.9086], ["Er", 0.4531, 0.6144, 0.5072], ["O", 0.7414, 0.7304, 0.6823], ["Zr", 0.8744, 0.9438, 0.6632], ["Zr", 0.097, 0.3605, 0.4841], ["O", 0.2933, 0.4375, 0.4438], ["Er", 0.4893, 0.0275, 0.5024], ["Zr", 0.7996, 0.6894, 0.507], ["Zr", 0.5687, 0.5701, 0.645], ["O", 0.6038, 0.5444, 0.4743], ["Zr", 0.0762, 0.2314, 0.7489], ["O", 0.0996, 0.6118, 0.4006], ["O", 0.0132, 0.7772, 0.766], ["O", 0.2715, 0.9594, 0.721], ["O", 0.5827, 0.1954, 0.5758], ["O", 0.9551, 0.3413, 0.7766], ["Zr", 0.8887, 0.4554, 0.4175], ["O", 0.2355, 0.5479, 0.5305], ["O", 0.54, 0.0654, 0.6793], ["Zr", 0.5989, 0.8176, 0.3797], ["O", 0.3887, 0.3986, 0.2697], ["O", 0.282, 0.8447, 0.4964], ["O", 0.9864, 0.771, 0.5479], ["Zr", 0.1301, 0.8797, 0.2791], ["O", 0.6846, 0.8673, 0.8851], ["O", 0.1294, 0.2136, 0.3502], ["O", 0.833, 0.3542, 0.6233], ["O", 0.7989, 0.8613, 0.3755], ["O", 0.8013, 0.498, 0.8029], ["O", 0.0498, 0.8259, 0.8802], ["O", 0.7399, 0.7703, 0.7985], ["Zr", 0.2208, 0.0866, 0.6764], ["O", 0.6341, 0.4581, 0.7098], ["Zr", 0.4754, 0.8721, 0.641], ["O", 0.1011, 0.5772, 0.6328], ["O", 0.2317, 0.1086, 0.5883], ["O", 0.6884, 0.6309, 0.3018], ["O", 0.9146, 0.5993, 0.6898], ["O", 0.9146, 0.9951, 0.5828], ["O", 0.9864, 0.1493, 0.8288], ["O", 0.2176, 0.4169, 0.7926], ["Zr", 0.1246, 0.7664, 0.685], ["O", 0.5832, 0.9593, 0.3364], ["Zr", 0.4467, 0.0294, 0.3347], ["O", 0.0399, 0.8925, 0.661], ["O", 0.1498, 0.6354, 0.7426], ["O", 0.6528, 0.705, 0.5633], ["Zr", 0.3185, 0.4286, 0.3635], ["O", 0.9632, 0.2992, 0.4168], ["Zr", 0.5959, 0.4264, 0.3013], ["O", 0.6059, 0.229, 0.3127], ["Zr", 0.5747, 0.6613, 0.8465], ["O", 0.8984, 0.6645, 0.4364], ["O", 0.4497, 0.6314, 0.3572], ["O", 0.7207, 0.3226, 0.4675], ["Er", 0.2011, 0.4398, 0.6111], ["O", 0.4176, 0.2012, 0.4991], ["O", 0.567, 0.8198, 0.4585], ["Er", 0.0059, 0.0329, 0.4123], ["O", 0.423, 0.4869, 0.7109], ["O", 0.5317, 0.2144, 0.7794], ["Zr", 0.3221, 0.5978, 0.7364], ["O", 0.4386, 0.3399, 0.3627], ["Zr", 0.8101, 0.6421, 0.75], ["O", 0.7318, 0.1007, 0.5154], ["O", 0.1224, 0.9718, 0.4617], ["O", 0.1896, 0.7311, 0.242], ["O", 0.971, 0.4764, 0.4987], ["O", 0.5259, 0.4689, 0.8259], ["O", 0.4067, 0.6488, 0.6463], ["Zr", 0.749, 0.2966, 0.8005], ["O", 0.68, 0.3978, 0.2335], ["Zr", 0.7165, 0.924, 0.5471], ["O", 0.4251, 0.0474, 0.4117], ["Zr", 0.129, 0.7531, 0.8259], ["O", 0.9241, 0.4229, 0.3311], ["O", 0.9713, 0.6723, 0.3027], ["Er", 0.1853, 0.8418, 0.4209], ["O", 0.7648, 0.2992, 0.719], ["Zr", 0.7975, 0.9928, 0.813], ["Er", 0.1416, 0.6865, 0.5517], ["Zr", 0.0697, 0.9983, 0.5364], ["O", 0.247, 0.1979, 0.7509], ["Zr", 0.077, 0.3957, 0.852], ["O", 0.4233, 0.2396, 0.6616], ["H", 0.749, 0.4778, 0.2136], ["H", 0.1486, 0.6873, 0.2075], ["H", 0.403, 0.4725, 0.2447], ["H", 0.671, 0.2467, 0.2831], ["H", 0.1888, 0.2706, 0.9025], ["H", 0.6565, 0.907, 0.9143], ["H", 0.0556, 0.8428, 0.9186], ["H", 0.8292, 0.313, 0.9115]]}, "structure_after_r2scan": {"lattice_angstrom": [[11.0, 0.0, 0.0], [-5.5, 9.526, 0.0], [0.0, 0.0, 24.484]], "sites_fractional": [["Mo", 0.2044, 0.7046, 0.0652], ["S", 0.872, 0.3718, 0.0018], ["S", 0.8711, 0.3716, 0.1288], ["Mo", 0.3722, 0.0384, 0.0635], ["S", 0.0384, 0.7041, 0.0009], ["S", 0.0365, 0.7054, 0.1282], ["Mo", 0.2045, 0.2044, 0.064], ["S", 0.8723, 0.873, 0.0001], ["S", 0.8704, 0.8694, 0.1282], ["Mo", 0.3705, 0.5373, 0.0645], ["S", 0.0354, 0.2026, 0.0016], ["S", 0.0391, 0.2038, 0.1289], ["Mo", 0.5373, 0.8708, 0.0642], ["S", 0.2038, 0.5383, 0.0014], ["S", 0.2048, 0.5374, 0.129], ["Mo", 0.5382, 0.3711, 0.0643], ["S", 0.2044, 0.038, 0.9999], ["S", 0.2064, 0.0385, 0.1272], ["Mo", 0.7048, 0.7053, 0.0632], ["S", 0.3718, 0.3713, 0.0006], ["S", 0.3712, 0.3705, 0.1282], ["Mo", 0.8708, 0.037, 0.0654], ["S", 0.5356, 0.7026, 0.0001], ["S", 0.5386, 0.7046, 0.1277], ["Mo", 0.7042, 0.2045, 0.065], ["S", 0.3702, 0.8697, 0.0003], ["S", 0.3723, 0.8729, 0.1281], ["Mo", 0.8712, 0.5385, 0.0645], ["S", 0.5394, 0.2053, 0.0002], ["S", 0.5369, 0.2041, 0.1283], ["Mo", 0.0377, 0.8715, 0.0641], ["S", 0.7049, 0.5377, 0.9999], ["S", 0.704, 0.5401, 0.127], ["Mo", 0.0382, 0.3707, 0.0652], ["S", 0.705, 0.0385, 0.0012], ["S", 0.7032, 0.0369, 0.1288], ["Zr", 0.4439, 0.3436, 0.7578], ["Zr", 0.6219, 0.2702, 0.6576], ["Zr", 0.9562, 0.4402, 0.6946], ["O", 0.6802, 0.925, 0.6312], ["Zr", 0.8068, 0.2907, 0.5439], ["Er", 0.5423, 0.3343, 0.4375], ["O", 0.0539, 0.9607, 0.2368], ["O", 0.2645, 0.8215, 0.3383], ["O", 0.4932, 0.8604, 0.5567], ["O", 0.3795, 0.4305, 0.5782], ["O", 0.1729, 0.451, 0.3187], ["O", 0.0476, 0.8885, 0.3569], ["O", 0.3152, 0.8839, 0.8208], ["O", 0.8404, 0.2895, 0.8748], ["O", 0.0639, 0.1543, 0.4886], ["O", 0.857, 0.0238, 0.7352], ["Zr", 0.4237, 0.2697, 0.5715], ["O", 0.6155, 0.4374, 0.6022], ["O", 0.9989, 0.2981, 0.5606], ["Zr", 0.1164, 0.6029, 0.3213], ["O", 0.8397, 0.8691, 0.4885], ["O", 0.3015, 0.0628, 0.2919], ["O", 0.6513, 0.0571, 0.7998], ["Zr", 0.8421, 0.6943, 0.3568], ["Zr", 0.982, 0.2723, 0.3298], ["O", 0.2631, 0.8322, 0.6201], ["O", 0.1202, 0.3942, 0.6935], ["O", 0.7227, 0.4651, 0.3726], ["Zr", 0.4458, 0.9887, 0.7607], ["O", 0.0574, 0.1361, 0.6702], ["O", 0.0977, 0.5723, 0.8626], ["O", 0.4246, 0.6666, 0.8062], ["O", 0.421, 0.81, 0.723], ["O", 0.9874, 0.1937, 0.2614], ["Er", 0.1672, 0.1671, 0.266], ["O", 0.1828, 0.361, 0.9086], ["Er", 0.4435, 0.5958, 0.5073], ["O", 0.7305, 0.7228, 0.6815], ["Zr", 0.8614, 0.9362, 0.6616], ["Zr", 0.0897, 0.3497, 0.4853], ["O", 0.2875, 0.4243, 0.4466], ["Er", 0.4789, 0.0246, 0.5042], ["Zr", 0.7897, 0.6767, 0.508], ["Zr", 0.5584, 0.5622, 0.6441], ["O", 0.5931, 0.5264, 0.4763], ["Zr", 0.0629, 0.2228, 0.7471], ["O", 0.0958, 0.6096, 0.4024], ["O", 0.0028, 0.7706, 0.7648], ["O", 0.2598, 0.9518, 0.7184], ["O", 0.5703, 0.1868, 0.5752], ["O", 0.9439, 0.3324, 0.7751], ["Zr", 0.884, 0.4496, 0.4186], ["O", 0.2296, 0.5428, 0.53], ["O", 0.5288, 0.0582, 0.6781], ["Zr", 0.5953, 0.8073, 0.3833], ["O", 0.3794, 0.384, 0.2707], ["O", 0.2741, 0.8412, 0.4969], ["O", 0.9773, 0.7577, 0.5478], ["Zr", 0.129, 0.8703, 0.2803], ["O", 0.6708, 0.8596, 0.8837], ["O", 0.1244, 0.2024, 0.3541], ["O", 0.821, 0.3463, 0.6224], ["O", 0.7947, 0.8521, 0.3774], ["O", 0.7921, 0.4925, 0.8023], ["O", 0.0423, 0.8157, 0.8819], ["O", 0.7301, 0.7618, 0.7978], ["Zr", 0.2089, 0.0793, 0.6748], ["O", 0.6231, 0.4518, 0.7089], ["Zr", 0.4642, 0.8648, 0.6395], ["O", 0.0904, 0.5695, 0.6307], ["O", 0.2223, 0.1011, 0.5873], ["O", 0.6822, 0.6218, 0.3037], ["O", 0.9039, 0.5921, 0.688], ["O", 0.9008, 0.9831, 0.5812], ["O", 0.9743, 0.141, 0.8282], ["O", 0.2058, 0.4082, 0.7913], ["Zr", 0.1132, 0.759, 0.6825], ["O", 0.5805, 0.9525, 0.3422], ["Zr", 0.4442, 0.0227, 0.3375], ["O", 0.0281, 0.8846, 0.6592], ["O", 0.1371, 0.6268, 0.7411], ["O", 0.6397, 0.6933, 0.563], ["Zr", 0.3142, 0.4176, 0.3666], ["O", 0.9573, 0.2927, 0.4181], ["Zr", 0.5913, 0.4181, 0.3017], ["O", 0.6002, 0.22, 0.3113], ["Zr", 0.562, 0.6528, 0.8447], ["O", 0.8887, 0.6547, 0.4372], ["O", 0.446, 0.6209, 0.3614], ["O", 0.7151, 0.316, 0.4679], ["Er", 0.1948, 0.4409, 0.6105], ["O", 0.409, 0.1941, 0.4983], ["O", 0.5659, 0.8016, 0.4629], ["Er", 0.9986, 0.0202, 0.4134], ["O", 0.4122, 0.4812, 0.7098], ["O", 0.5208, 0.2081, 0.7777], ["Zr", 0.3106, 0.5908, 0.735], ["O", 0.4359, 0.3309, 0.3639], ["Zr", 0.7998, 0.6355, 0.7485], ["O", 0.7198, 0.0915, 0.515], ["O", 0.1137, 0.9607, 0.462], ["O", 0.1895, 0.7229, 0.2441], ["O", 0.9651, 0.4694, 0.4997], ["O", 0.513, 0.4601, 0.8248], ["O", 0.3919, 0.641, 0.645], ["Zr", 0.7386, 0.291, 0.7994], ["O", 0.6893, 0.404, 0.2343], ["Zr", 0.7014, 0.911, 0.5445], ["O", 0.4202, 0.0409, 0.4144], ["Zr", 0.1159, 0.7415, 0.8246], ["O", 0.9221, 0.4162, 0.3324], ["O", 0.9691, 0.6649, 0.3041], ["Er", 0.1829, 0.8381, 0.4214], ["O", 0.7548, 0.2942, 0.718], ["Zr", 0.7846, 0.9855, 0.8116], ["Er", 0.1352, 0.6788, 0.5502], ["Zr", 0.0583, 0.9859, 0.5367], ["O", 0.2342, 0.1905, 0.7493], ["Zr", 0.0661, 0.3851, 0.8509], ["O", 0.4122, 0.2348, 0.6614], ["H", 0.7672, 0.4918, 0.222], ["H", 0.1482, 0.6775, 0.2098], ["H", 0.3884, 0.4557, 0.2455], ["H", 0.6745, 0.2407, 0.2854], ["H", 0.2097, 0.2905, 0.9048], ["H", 0.634, 0.9006, 0.9089], ["H", 0.0379, 0.9013, 0.8818], ["H", 0.827, 0.3314, 0.9073]]}, "definitions": "The barrier for holes is the channel's valence edge less the insulator's, and that for electrons is the insulator's conduction edge less the channel's. By our own rule, the glass's valence edge passes over one filled level for every 20 anions, which in oxides usually puts it 0.2 to 0.7 eV under the highest, and with nitrogen can put it further. Its conduction edge passes over up to as many empty levels that are spread over fewer than ten atoms.", "run_times": ["r²SCAN and HSE06 on the channel in our DFT code, 2 runs (3 to 12 atoms): 8 to 30 s each on 16 vCPUs (AMD EPYC, Intel Xeon).", "melt, quench and vibrations of the glass with PET-MAD, 6 runs (87 atoms): 1,726 to 1,826 s each on 4 vCPUs (AMD EPYC).", "r²SCAN relaxation of the glass in our DFT code, 6 runs (87 atoms): 86 to 186 s each on 16 vCPUs (AMD EPYC).", "levels of the glass in our DFT code, once with HSE06 and twice with dielectric-dependent PBE0, 6 runs (87 atoms): 162 to 444 s each on 16 vCPUs (AMD EPYC, Intel Xeon).", "melt and quench of the film with PET-MAD, 16 runs (128 atoms): 2,053 to 2,733 s each on 4 vCPUs (AMD EPYC).", "relaxation of the sheet on the film with PET-MAD and D3, 16 runs (164 atoms): 289 to 742 s each on 4 vCPUs (AMD EPYC, Intel Xeon).", "r²SCAN+rVV10 relaxation of the stack in our DFT code, 16 runs (164 atoms): 76 to 183 s each on 16 vCPUs (AMD EPYC, Intel Xeon)."]}